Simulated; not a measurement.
{"material": "monolayer SnSe on Ti₃C₂Cl₂", "family": "contacts to monolayer semiconductors", "design": {"channel": "SnSe", "contact": "Ti3C2Cl2", "face": null}, "system": "monolayer SnSe on Ti₃C₂Cl₂", "channel": "SnSe", "contact": "Ti₃C₂Cl₂", "contact_structure": "chlorine-ended MXene", "contact_face": "(0001)", "method": "One unstrained sheet on a slab of the contact, relaxed in r²SCAN+rVV10 by our DFT code, with 0.1 eV of Gaussian smearing, from a structure that the learned potential PET-MAD had chosen and relaxed. The free sheet's HSE06 band edges, with spin–orbit shifts from r²SCAN in VASP, are placed by the electrostatic potential at the sheet's innermost atoms. The values are the cells' weighted mean.", "check_against_measurements": {"summary": "Against published spectra of 18 monolayers on clean conductors (such as those of Bruix et al.), hole barriers were 0.20 eV off (root mean square, and 0.64 at worst), and the change from one channel to another 0.13 eV off, while three monolayer transistors' electron barriers (Xing et al. and Liu et al.) were 0.16 to 0.63 eV under the calculated ones. The change from one contact to another is much less sure: in those spectra it was 0.23 eV off, no better than predicting no change (0.20), and in devices, mostly of thicker flakes that were calculated as one sheet, it was 0.34 eV off against 0.42, a gain that rests on one laboratory's series, with only 5 of 14 large calculated changes measured at half their size or more. One more measured contact gave no result, as its relaxation didn't settle. A later comparison, with one spectrum each of MoSSe, WSSe, PtTe₂, phosphorene, arsenene and PbI₂ (such as that of Sakano et al.), was worse: their hole barriers were 0.38 eV off (0.73 for phosphorene), and a change of channel 0.41 eV, against 0.73 for predicting none. Beyond those, only the dichalcogenides of Mo and W, PtSe₂, InSe and GaSe were compared. The other properties, the metallic compounds and most of the other contacts weren't.", "properties": {"electron barrier": {"bar": "missed, with an error of 0.23 eV in a change of contact in spectra, against 0.20 for predicting no change, though it met the bar in devices and, over all the spectra, for a change of channel", "least_change_taken_as_resolved": "0.45 eV"}, "hole barrier": {"bar": "missed, with an error of 0.23 eV in a change of contact in spectra, against 0.20 for predicting no change, though it met the bar in devices and, over all the spectra, for a change of channel", "least_change_taken_as_resolved": "0.45 eV"}}, "failed": {"a barrier's change between two contacts, against spectra": "an error in a change of 0.23 eV, against a bar of 0.40 and 0.20 for predicting no change, though it beat that against devices"}}, "limits": "This is an ideal, clean and static contact to an undoped sheet, unlike a metal that is evaporated straight onto one. The free sheet's edges are moved rigidly, which leaves out the contact's screening of the gap and the mixing of their states. Barriers read from transistors can be far lower. Only pure Fe, Co and Ni have spin, and no charge density wave is looked for, though a contact's free top layer can relax into one. The sheet can shift one thin slab's work function by up to about 0.3 eV.", "definitions": "The electron barrier is the sheet's conduction edge less the Fermi level, and the hole barrier the Fermi level less its valence edge. The spacing is between the two facing planes of atoms. The work of separation parts the two without letting either relax.", "free_sheet": {"structure": "puckered", "lattice_A": [4.163, 4.5], "ionisation_energy_eV": 4.752, "electron_affinity_eV": 3.206}, "values": {"electron_barrier_eV": 1.27, "hole_barrier_eV": 0.275, "work_function_of_slab_underside_eV": 4.519, "vacuum_level_change_on_adding_sheet_eV": 0.004, "rigid_work_of_separation_J_per_m2": 0.275, "spacing_between_outer_planes_A": 3.368}, "cells": [{"contact_thickness": "1 layer", "contact_strains": [0.0276, -0.016], "area_A2": 149.88, "weight": 0.74, "values": {"electron_barrier_eV": 1.294, "hole_barrier_eV": 0.251, "work_function_of_slab_underside_eV": 4.559, "vacuum_level_change_on_adding_sheet_eV": -0.011, "rigid_work_of_separation_J_per_m2": 0.274, "spacing_between_outer_planes_A": 3.366}, "largest_force_eV_per_A": 0.002, "structure_from_learned_potential": {"cell_A": [[8.326, 0.0, 0.0], [0.0, 18.001, 0.0], [0.0, 0.0, 28.352]], "symbols": ["Sn", "Sn", "Se", "Se", "Sn", "Sn", "Se", "Se", "Sn", "Sn", "Se", "Se", "Sn", "Sn", "Se", "Se", "Sn", "Sn", "Se", "Se", "Sn", "Sn", "Se", "Se", "Sn", "Sn", "Se", "Se", "Sn", "Sn", "Se", "Se", "Cl", "Cl", "Cl", "Cl", "Cl", "Cl", "Cl", "Cl", "Cl", "Cl", "Cl", "Cl", "Cl", "Cl", "Cl", "Cl", "Cl", "Ti", "Ti", "Ti", "Ti", "Ti", "Ti", "Ti", "Ti", "Ti", "Ti", "Ti", "Ti", "Ti", "Ti", "Ti", "Ti", "Ti", "C", "C", "C", "C", "C", "C", "C", "C", "C", "C", "C", "C", "C", "C", "C", "C", "C", "Ti", "Ti", "Ti", "Ti", "Ti", "Ti", "Ti", "Ti", "Ti", "Ti", "Ti", "Ti", "Ti", "Ti", "Ti", "Ti", "Ti", "C", "C", "C", "C", "C", "C", "C", "C", "C", "C", "C", "C", "C", "C", "C", "C", "C", "Ti", "Ti", "Ti", "Ti", "Ti", "Ti", "Ti", "Ti", "Ti", "Ti", "Ti", "Ti", "Ti", "Ti", "Ti", "Ti", "Ti", "Cl", "Cl", "Cl", "Cl", "Cl", "Cl", "Cl", "Cl", "Cl", "Cl", "Cl", "Cl", "Cl", "Cl", "Cl", "Cl", "Cl"], "positions_A": [[5.725, 7.031, 18.469], [7.795, 9.301, 21.348], [5.721, 7.403, 21.15], [7.791, 9.644, 18.664], [5.713, 11.534, 18.47], [7.796, 13.796, 21.352], [5.712, 11.907, 21.15], [7.801, 14.123, 18.671], [5.723, 16.023, 18.489], [7.796, 18.307, 21.346], [5.722, 16.402, 21.167], [7.788, 18.661, 18.662], [5.717, 20.557, 18.505], [7.803, 22.806, 21.346], [5.716, 20.912, 21.184], [7.81, 23.143, 18.662], [9.887, 7.051, 18.481], [11.961, 9.301, 21.345], [9.879, 7.409, 21.163], [11.961, 9.634, 18.661], [9.875, 11.527, 18.479], [11.956, 13.802, 21.341], [9.883, 11.901, 21.158], [11.947, 14.152, 18.657], [9.869, 16.042, 18.483], [11.963, 18.301, 21.346], [9.876, 16.41, 21.162], [11.976, 18.631, 18.664], [9.896, 20.529, 18.476], [11.959, 22.809, 21.346], [9.886, 20.904, 21.154], [11.962, 23.154, 18.66], [5.88, 2.08, 14.998], [2.938, 1.031, 15.006], [0.004, -0.031, 15.006], [6.364, 5.263, 15.014], [3.428, 4.202, 15.009], [0.484, 3.148, 15.004], [6.862, 8.444, 15.011], [3.918, 7.383, 15.017], [0.98, 6.318, 15.004], [7.356, 11.623, 15.014], [4.412, 10.563, 15.01], [1.473, 9.503, 15.017], [7.842, 14.802, 15.009], [4.906, 13.74, 15.013], [1.966, 12.688, 15.002], [5.388, 16.92, 14.998], [2.459, 15.856, 15.0], [6.534, 0.344, 13.299], [3.592, 17.291, 13.299], [0.653, 16.23, 13.304], [7.019, 3.524, 13.302], [4.078, 2.464, 13.303], [1.142, 1.404, 13.304], [7.507, 6.7, 13.306], [4.57, 5.64, 13.308], [1.634, 4.578, 13.303], [8.002, 9.877, 13.308], [5.062, 8.816, 13.308], [2.124, 7.759, 13.308], [0.165, 13.054, 13.305], [5.553, 11.995, 13.308], [2.612, 10.935, 13.306], [6.042, 15.17, 13.304], [3.107, 14.111, 13.302], [4.735, 0.702, 12.271], [1.796, 17.643, 12.273], [7.185, 16.583, 12.272], [5.224, 3.878, 12.274], [2.285, 2.818, 12.273], [7.674, 1.76, 12.272], [5.713, 7.054, 12.276], [2.776, 5.996, 12.276], [8.163, 4.937, 12.274], [6.205, 10.231, 12.277], [3.266, 9.172, 12.276], [0.327, 8.113, 12.276], [6.695, 13.407, 12.275], [3.757, 12.348, 12.275], [0.817, 11.29, 12.275], [4.247, 15.526, 12.272], [1.307, 14.466, 12.274], [5.877, 2.116, 11.002], [2.938, 1.057, 11.002], [0.0, -0.002, 11.001], [6.366, 5.293, 11.004], [3.429, 4.234, 11.003], [0.489, 3.175, 11.002], [6.857, 8.47, 11.005], [3.918, 7.41, 11.005], [0.979, 6.352, 11.005], [7.347, 11.645, 11.004], [4.408, 10.586, 11.005], [1.469, 9.528, 11.004], [7.837, 14.822, 11.003], [4.899, 13.763, 11.003], [1.959, 12.704, 11.003], [5.388, 16.94, 11.001], [2.449, 15.88, 11.002], [6.53, 0.353, 9.732], [3.592, 17.295, 9.732], [0.653, 16.236, 9.732], [7.02, 3.53, 9.732], [4.082, 2.471, 9.732], [1.143, 1.412, 9.732], [7.51, 6.706, 9.732], [4.571, 5.647, 9.732], [1.633, 4.588, 9.732], [8.0, 9.883, 9.732], [5.061, 8.824, 9.732], [2.122, 7.765, 9.732], [0.163, 13.06, 9.732], [5.551, 12.001, 9.732], [2.612, 10.942, 9.732], [6.041, 15.177, 9.732], [3.102, 14.118, 9.732], [4.735, 0.706, 8.694], [1.796, 17.648, 8.694], [7.184, 16.589, 8.694], [5.224, 3.883, 8.694], [2.286, 2.824, 8.694], [7.673, 1.765, 8.694], [5.714, 7.059, 8.694], [2.775, 6.0, 8.694], [8.163, 4.942, 8.694], [6.204, 10.236, 8.694], [3.265, 9.177, 8.694], [0.326, 8.118, 8.694], [6.694, 13.412, 8.694], [3.755, 12.354, 8.694], [0.816, 11.295, 8.694], [4.245, 15.53, 8.694], [1.306, 14.471, 8.694], [5.877, 2.118, 7.0], [2.939, 1.059, 7.0], [0.0, 0.0, 7.0], [6.367, 5.294, 7.0], [3.428, 4.236, 7.0], [0.49, 3.177, 7.0], [6.857, 8.471, 7.0], [3.918, 7.412, 7.0], [0.98, 6.353, 7.0], [7.347, 11.648, 7.0], [4.408, 10.589, 7.0], [1.469, 9.53, 7.0], [7.836, 14.824, 7.0], [4.898, 13.766, 7.0], [1.959, 12.707, 7.0], [5.388, 16.942, 7.0], [2.449, 15.883, 7.0]]}, "structure_after_dft": {"cell_A": [[8.326, 0.0, 0.0], [0.0, 18.001, 0.0], [0.0, 0.0, 28.352]], "symbols": ["Sn", "Sn", "Se", "Se", "Sn", "Sn", "Se", "Se", "Sn", "Sn", "Se", "Se", "Sn", "Sn", "Se", "Se", "Sn", "Sn", "Se", "Se", "Sn", "Sn", "Se", "Se", "Sn", "Sn", "Se", "Se", "Sn", "Sn", "Se", "Se", "Cl", "Cl", "Cl", "Cl", "Cl", "Cl", "Cl", "Cl", "Cl", "Cl", "Cl", "Cl", "Cl", "Cl", "Cl", "Cl", "Cl", "Ti", "Ti", "Ti", "Ti", "Ti", "Ti", "Ti", "Ti", "Ti", "Ti", "Ti", "Ti", "Ti", "Ti", "Ti", "Ti", "Ti", "C", "C", "C", "C", "C", "C", "C", "C", "C", "C", "C", "C", "C", "C", "C", "C", "C", "Ti", "Ti", "Ti", "Ti", "Ti", "Ti", "Ti", "Ti", "Ti", "Ti", "Ti", "Ti", "Ti", "Ti", "Ti", "Ti", "Ti", "C", "C", "C", "C", "C", "C", "C", "C", "C", "C", "C", "C", "C", "C", "C", "C", "C", "Ti", "Ti", "Ti", "Ti", "Ti", "Ti", "Ti", "Ti", "Ti", "Ti", "Ti", "Ti", "Ti", "Ti", "Ti", "Ti", "Ti", "Cl", "Cl", "Cl", "Cl", "Cl", "Cl", "Cl", "Cl", "Cl", "Cl", "Cl", "Cl", "Cl", "Cl", "Cl", "Cl", "Cl"], "positions_A": [[5.731, 7.027, 18.332], [7.786, 9.294, 21.212], [5.726, 7.394, 21.007], [7.779, 9.649, 18.531], [5.7, 11.545, 18.341], [7.793, 13.761, 21.254], [5.696, 11.902, 21.018], [7.801, 14.116, 18.586], [5.718, 16.021, 18.396], [7.791, 18.298, 21.248], [5.724, 16.39, 21.068], [7.786, 18.677, 18.573], [5.713, 20.576, 18.421], [7.817, 22.805, 21.213], [5.717, 20.927, 21.092], [7.824, 23.141, 18.53], [9.895, 7.064, 18.372], [11.971, 9.286, 21.219], [9.872, 7.418, 21.046], [11.961, 9.632, 18.542], [9.867, 11.524, 18.362], [11.943, 13.784, 21.216], [9.881, 11.878, 21.04], [11.929, 14.164, 18.541], [9.844, 16.056, 18.391], [11.966, 18.28, 21.25], [9.867, 16.409, 21.064], [11.99, 18.625, 18.576], [9.909, 20.524, 18.367], [11.962, 22.808, 21.244], [9.895, 20.906, 21.036], [11.962, 23.163, 18.563], [5.877, 2.1, 14.992], [2.934, 1.052, 15.004], [0.002, -0.01, 15.004], [6.36, 5.283, 15.014], [3.424, 4.221, 15.008], [0.478, 3.17, 15.001], [6.857, 8.465, 15.011], [3.912, 7.404, 15.019], [0.974, 6.337, 15.002], [7.354, 11.644, 15.015], [4.409, 10.585, 15.01], [1.47, 9.523, 15.021], [7.839, 14.825, 15.007], [4.904, 13.762, 15.012], [1.965, 12.712, 15.001], [5.384, 16.944, 14.993], [2.458, 15.875, 14.997], [6.53, 0.357, 13.303], [3.59, 17.304, 13.304], [0.651, 16.244, 13.308], [7.015, 3.536, 13.306], [4.075, 2.477, 13.307], [1.138, 1.417, 13.308], [7.503, 6.712, 13.313], [4.565, 5.652, 13.315], [1.629, 4.591, 13.309], [7.998, 9.889, 13.316], [5.058, 8.829, 13.316], [2.119, 7.772, 13.314], [0.163, 13.068, 13.312], [5.551, 12.009, 13.314], [2.609, 10.949, 13.314], [6.039, 15.184, 13.309], [3.104, 14.125, 13.307], [4.731, 0.72, 12.289], [1.792, 17.662, 12.291], [7.182, 16.601, 12.29], [5.218, 3.897, 12.294], [2.28, 2.836, 12.292], [7.669, 1.779, 12.29], [5.708, 7.072, 12.297], [2.77, 6.014, 12.296], [8.158, 4.955, 12.293], [6.201, 10.249, 12.298], [3.262, 9.19, 12.298], [0.322, 8.131, 12.298], [6.692, 13.426, 12.295], [3.754, 12.365, 12.295], [0.814, 11.308, 12.297], [4.244, 15.544, 12.291], [1.305, 14.484, 12.293], [5.875, 2.124, 11.027], [2.936, 1.065, 11.027], [-0.001, 0.006, 11.026], [6.364, 5.301, 11.029], [3.426, 4.242, 11.029], [0.488, 3.183, 11.028], [6.855, 8.478, 11.031], [3.916, 7.418, 11.031], [0.977, 6.36, 11.03], [7.346, 11.653, 11.031], [4.407, 10.594, 11.031], [1.468, 9.536, 11.031], [7.836, 14.83, 11.028], [4.898, 13.771, 11.028], [1.958, 12.712, 11.029], [5.387, 16.947, 11.026], [2.448, 15.889, 11.027], [6.53, 0.353, 9.764], [3.592, 17.295, 9.764], [0.653, 16.236, 9.764], [7.02, 3.53, 9.764], [4.082, 2.471, 9.764], [1.143, 1.412, 9.764], [7.51, 6.706, 9.764], [4.571, 5.647, 9.764], [1.633, 4.588, 9.764], [8.0, 9.883, 9.764], [5.061, 8.824, 9.764], [2.122, 7.765, 9.764], [0.163, 13.06, 9.764], [5.551, 12.001, 9.764], [2.612, 10.942, 9.764], [6.041, 15.177, 9.764], [3.102, 14.118, 9.764], [4.735, 0.706, 8.747], [1.796, 17.648, 8.747], [7.184, 16.589, 8.747], [5.224, 3.883, 8.747], [2.286, 2.824, 8.747], [7.673, 1.765, 8.747], [5.714, 7.059, 8.747], [2.775, 6.0, 8.747], [8.163, 4.942, 8.747], [6.204, 10.236, 8.747], [3.265, 9.177, 8.747], [0.326, 8.118, 8.747], [6.694, 13.412, 8.747], [3.755, 12.354, 8.747], [0.816, 11.295, 8.747], [4.245, 15.53, 8.747], [1.306, 14.471, 8.747], [5.877, 2.118, 7.052], [2.939, 1.059, 7.052], [0.0, 0.0, 7.052], [6.367, 5.294, 7.052], [3.428, 4.236, 7.052], [0.49, 3.177, 7.052], [6.857, 8.471, 7.052], [3.918, 7.412, 7.052], [0.98, 6.353, 7.052], [7.347, 11.648, 7.052], [4.408, 10.589, 7.052], [1.469, 9.53, 7.052], [7.836, 14.824, 7.052], [4.898, 13.766, 7.052], [1.959, 12.707, 7.052], [5.388, 16.942, 7.052], [2.449, 15.883, 7.052]]}}, {"contact_thickness": "1 layer", "contact_strains": [0.0024, -0.0355], "area_A2": 168.62, "weight": 0.26, "values": {"electron_barrier_eV": 1.203, "hole_barrier_eV": 0.342, "work_function_of_slab_underside_eV": 4.405, "vacuum_level_change_on_adding_sheet_eV": 0.048, "rigid_work_of_separation_J_per_m2": 0.28, "spacing_between_outer_planes_A": 3.371}, "largest_force_eV_per_A": 0.003, "structure_from_learned_potential": {"cell_A": [[-12.489, 0.0, 0.0], [-4.163, -13.501, 0.0], [0.0, 0.0, 28.48]], "symbols": ["Sn", "Sn", "Se", "Se", "Sn", "Sn", "Se", "Se", "Sn", "Sn", "Se", "Se", "Sn", "Sn", "Se", "Se", "Sn", "Sn", "Se", "Se", "Sn", "Sn", "Se", "Se", "Sn", "Sn", "Se", "Se", "Sn", "Sn", "Se", "Se", "Sn", "Sn", "Se", "Se", "Cl", "Cl", "Cl", "Cl", "Cl", "Cl", "Cl", "Cl", "Cl", "Cl", "Cl", "Cl", "Cl", "Cl", "Cl", "Cl", "Cl", "Cl", "Cl", "Cl", "Ti", "Ti", "Ti", "Ti", "Ti", "Ti", "Ti", "Ti", "Ti", "Ti", "Ti", "Ti", "Ti", "Ti", "Ti", "Ti", "Ti", "Ti", "Ti", "Ti", "C", "C", "C", "C", "C", "C", "C", "C", "C", "C", "C", "C", "C", "C", "C", "C", "C", "C", "C", "C", "Ti", "Ti", "Ti", "Ti", "Ti", "Ti", "Ti", "Ti", "Ti", "Ti", "Ti", "Ti", "Ti", "Ti", "Ti", "Ti", "Ti", "Ti", "Ti", "Ti", "C", "C", "C", "C", "C", "C", "C", "C", "C", "C", "C", "C", "C", "C", "C", "C", "C", "C", "C", "C", "Ti", "Ti", "Ti", "Ti", "Ti", "Ti", "Ti", "Ti", "Ti", "Ti", "Ti", "Ti", "Ti", "Ti", "Ti", "Ti", "Ti", "Ti", "Ti", "Ti", "Cl", "Cl", "Cl", "Cl", "Cl", "Cl", "Cl", "Cl", "Cl", "Cl", "Cl", "Cl", "Cl", "Cl", "Cl", "Cl", "Cl", "Cl", "Cl", "Cl"], "positions_A": [[-25.532, -16.265, 18.606], [-23.454, -13.997, 21.48], [-25.529, -15.896, 21.288], [-23.452, -13.668, 18.794], [-25.532, -11.77, 18.606], [-23.447, -9.499, 21.466], [-25.53, -11.393, 21.283], [-23.443, -9.167, 18.782], [-21.362, -16.248, 18.646], [-19.276, -13.997, 21.478], [-21.363, -15.895, 21.325], [-19.273, -13.676, 18.791], [-21.36, -11.781, 18.618], [-19.281, -9.498, 21.465], [-21.36, -11.4, 21.292], [-19.278, -9.158, 18.78], [-21.36, -7.271, 18.594], [-19.288, -4.995, 21.467], [-21.361, -6.899, 21.273], [-19.287, -4.646, 18.783], [-17.185, -16.261, 18.616], [-15.119, -14.0, 21.476], [-17.193, -15.899, 21.298], [-15.12, -13.664, 18.787], [-17.193, -11.773, 18.601], [-15.122, -9.495, 21.47], [-17.197, -11.395, 21.279], [-15.121, -9.143, 18.786], [-17.2, -7.25, 18.607], [-15.116, -4.994, 21.47], [-17.201, -6.888, 21.287], [-15.112, -4.644, 18.788], [-13.029, -7.26, 18.604], [-10.954, -5.002, 21.477], [-13.033, -6.897, 21.284], [-10.952, -4.662, 18.794], [-15.229, -10.809, 15.129], [-13.774, -8.11, 15.121], [-12.32, -5.402, 15.127], [-10.861, -2.703, 15.131], [-13.561, -13.507, 15.13], [-12.102, -10.804, 15.12], [-10.652, -8.102, 15.125], [-9.192, -5.4, 15.128], [-7.729, -2.704, 15.122], [-6.276, -0.004, 15.121], [-8.987, -10.798, 15.113], [-7.527, -8.105, 15.122], [-6.07, -5.407, 15.123], [-4.614, -2.706, 15.111], [-3.161, -0.004, 15.121], [-5.869, -10.806, 15.12], [-4.406, -8.112, 15.119], [-2.951, -5.409, 15.122], [-1.501, -2.706, 15.118], [-0.039, -0.006, 15.13], [-4.318, -9.907, 13.403], [-2.863, -7.203, 13.402], [-1.406, -4.504, 13.403], [-12.438, -1.803, 13.406], [-15.144, -12.604, 13.408], [-13.686, -9.906, 13.403], [-12.229, -7.201, 13.405], [-10.772, -4.502, 13.407], [-9.315, -1.803, 13.406], [-12.021, -12.604, 13.404], [-10.564, -9.9, 13.399], [-9.107, -7.201, 13.406], [-7.649, -4.503, 13.404], [-6.193, -1.801, 13.399], [-8.899, -12.603, 13.401], [-7.441, -9.902, 13.399], [-5.985, -7.203, 13.402], [-4.527, -4.506, 13.4], [-3.071, -1.801, 13.398], [-5.777, -12.604, 13.404], [-2.788, -9.004, 12.348], [-13.82, -6.303, 12.348], [-12.363, -3.602, 12.35], [-10.906, -0.902, 12.351], [-13.613, -11.704, 12.35], [-12.156, -9.001, 12.348], [-10.698, -6.301, 12.35], [-9.241, -3.602, 12.35], [-7.785, -0.902, 12.348], [-10.49, -11.702, 12.347], [-9.033, -9.0, 12.347], [-7.576, -6.302, 12.349], [-6.119, -3.603, 12.347], [-4.662, -0.901, 12.345], [-7.367, -11.702, 12.347], [-5.909, -9.003, 12.347], [-4.453, -6.304, 12.346], [-2.996, -3.603, 12.346], [-1.537, -0.902, 12.348], [-4.244, -11.705, 12.35], [-15.203, -10.802, 11.062], [-13.745, -8.102, 11.061], [-12.288, -5.4, 11.062], [-10.831, -2.701, 11.063], [-13.538, -13.502, 11.062], [-12.081, -10.801, 11.061], [-10.623, -8.1, 11.061], [-9.167, -5.4, 11.062], [-7.71, -2.701, 11.061], [-6.253, -0.0, 11.06], [-8.958, -10.801, 11.06], [-7.501, -8.1, 11.06], [-6.044, -5.401, 11.06], [-4.587, -2.702, 11.06], [-3.129, -0.0, 11.06], [-5.835, -10.802, 11.061], [-4.378, -8.103, 11.061], [-2.921, -5.401, 11.06], [-1.463, -2.701, 11.061], [-0.006, -0.001, 11.062], [-4.302, -9.901, 9.776], [-2.845, -7.2, 9.776], [-1.388, -4.5, 9.776], [-12.42, -1.8, 9.776], [-15.126, -12.601, 9.776], [-13.669, -9.901, 9.776], [-12.212, -7.2, 9.776], [-10.755, -4.5, 9.776], [-9.298, -1.8, 9.776], [-12.004, -12.601, 9.776], [-10.547, -9.901, 9.776], [-9.09, -7.2, 9.776], [-7.632, -4.5, 9.776], [-6.175, -1.8, 9.776], [-8.881, -12.601, 9.776], [-7.424, -9.901, 9.776], [-5.967, -7.2, 9.776], [-4.51, -4.5, 9.776], [-3.053, -1.8, 9.776], [-5.759, -12.601, 9.776], [-2.775, -9.0, 8.714], [-13.808, -6.3, 8.714], [-12.351, -3.6, 8.714], [-10.894, -0.9, 8.714], [-13.6, -11.701, 8.714], [-12.142, -9.0, 8.714], [-10.685, -6.3, 8.714], [-9.228, -3.6, 8.714], [-7.771, -0.9, 8.714], [-10.477, -11.701, 8.714], [-9.02, -9.0, 8.714], [-7.563, -6.3, 8.714], [-6.106, -3.6, 8.714], [-4.649, -0.9, 8.714], [-7.355, -11.701, 8.714], [-5.898, -9.0, 8.714], [-4.441, -6.3, 8.714], [-2.984, -3.6, 8.714], [-1.526, -0.9, 8.714], [-4.232, -11.701, 8.714], [-15.196, -10.801, 7.0], [-13.738, -8.1, 7.0], [-12.281, -5.4, 7.0], [-10.824, -2.7, 7.0], [-13.53, -13.501, 7.0], [-12.073, -10.801, 7.0], [-10.616, -8.1, 7.0], [-9.159, -5.4, 7.0], [-7.702, -2.7, 7.0], [-6.245, 0.0, 7.0], [-8.951, -10.801, 7.0], [-7.494, -8.1, 7.0], [-6.037, -5.4, 7.0], [-4.58, -2.7, 7.0], [-3.122, 0.0, 7.0], [-5.828, -10.801, 7.0], [-4.371, -8.1, 7.0], [-2.914, -5.4, 7.0], [-1.457, -2.7, 7.0], [0.0, 0.0, 7.0]]}, "structure_after_dft": {"cell_A": [[-12.489, 0.0, 0.0], [-4.163, -13.501, 0.0], [0.0, 0.0, 28.48]], "symbols": ["Sn", "Sn", "Se", "Se", "Sn", "Sn", "Se", "Se", "Sn", "Sn", "Se", "Se", "Sn", "Sn", "Se", "Se", "Sn", "Sn", "Se", "Se", "Sn", "Sn", "Se", "Se", "Sn", "Sn", "Se", "Se", "Sn", "Sn", "Se", "Se", "Sn", "Sn", "Se", "Se", "Cl", "Cl", "Cl", "Cl", "Cl", "Cl", "Cl", "Cl", "Cl", "Cl", "Cl", "Cl", "Cl", "Cl", "Cl", "Cl", "Cl", "Cl", "Cl", "Cl", "Ti", "Ti", "Ti", "Ti", "Ti", "Ti", "Ti", "Ti", "Ti", "Ti", "Ti", "Ti", "Ti", "Ti", "Ti", "Ti", "Ti", "Ti", "Ti", "Ti", "C", "C", "C", "C", "C", "C", "C", "C", "C", "C", "C", "C", "C", "C", "C", "C", "C", "C", "C", "C", "Ti", "Ti", "Ti", "Ti", "Ti", "Ti", "Ti", "Ti", "Ti", "Ti", "Ti", "Ti", "Ti", "Ti", "Ti", "Ti", "Ti", "Ti", "Ti", "Ti", "C", "C", "C", "C", "C", "C", "C", "C", "C", "C", "C", "C", "C", "C", "C", "C", "C", "C", "C", "C", "Ti", "Ti", "Ti", "Ti", "Ti", "Ti", "Ti", "Ti", "Ti", "Ti", "Ti", "Ti", "Ti", "Ti", "Ti", "Ti", "Ti", "Ti", "Ti", "Ti", "Cl", "Cl", "Cl", "Cl", "Cl", "Cl", "Cl", "Cl", "Cl", "Cl", "Cl", "Cl", "Cl", "Cl", "Cl", "Cl", "Cl", "Cl", "Cl", "Cl"], "positions_A": [[-25.543, -16.245, 18.491], [-23.462, -14.011, 21.39], [-25.537, -15.896, 21.17], [-23.46, -13.664, 18.713], [-25.539, -11.769, 18.48], [-23.445, -9.511, 21.331], [-25.539, -11.381, 21.144], [-23.446, -9.173, 18.651], [-21.369, -16.228, 18.556], [-19.266, -14.017, 21.392], [-21.367, -15.892, 21.231], [-19.265, -13.677, 18.714], [-21.358, -11.796, 18.506], [-19.278, -9.505, 21.32], [-21.359, -11.401, 21.166], [-19.274, -9.158, 18.639], [-21.366, -7.278, 18.439], [-19.298, -5.016, 21.343], [-21.362, -6.916, 21.112], [-19.293, -4.628, 18.674], [-17.18, -16.247, 18.507], [-15.12, -14.007, 21.366], [-17.188, -15.907, 21.185], [-15.122, -13.663, 18.684], [-17.195, -11.773, 18.466], [-15.124, -9.486, 21.311], [-17.194, -11.384, 21.13], [-15.127, -9.128, 18.63], [-17.211, -7.226, 18.469], [-15.112, -5.011, 21.352], [-17.206, -6.886, 21.143], [-15.115, -4.626, 18.683], [-13.027, -7.249, 18.463], [-10.948, -5.029, 21.339], [-13.035, -6.904, 21.138], [-10.949, -4.658, 18.668], [-15.22, -10.806, 15.124], [-13.766, -8.108, 15.111], [-12.31, -5.4, 15.121], [-10.851, -2.701, 15.128], [-13.55, -13.504, 15.127], [-12.091, -10.797, 15.112], [-10.642, -8.097, 15.117], [-9.182, -5.397, 15.122], [-7.716, -2.702, 15.113], [-6.265, 0.0, 15.114], [-8.978, -10.792, 15.102], [-7.517, -8.1, 15.113], [-6.058, -5.405, 15.116], [-4.603, -2.705, 15.097], [-3.152, -0.001, 15.113], [-5.861, -10.8, 15.113], [-4.395, -8.112, 15.108], [-2.941, -5.408, 15.114], [-1.494, -2.703, 15.108], [-0.03, -0.005, 15.126], [-4.311, -9.909, 13.4], [-2.855, -7.204, 13.398], [-1.399, -4.506, 13.401], [-12.43, -1.805, 13.404], [-15.136, -12.605, 13.408], [-13.679, -9.907, 13.401], [-12.222, -7.202, 13.402], [-10.765, -4.503, 13.406], [-9.307, -1.804, 13.405], [-12.012, -12.604, 13.403], [-10.557, -9.901, 13.396], [-9.099, -7.202, 13.402], [-7.64, -4.505, 13.402], [-6.184, -1.802, 13.395], [-8.892, -12.604, 13.398], [-7.434, -9.903, 13.396], [-5.977, -7.204, 13.399], [-4.519, -4.508, 13.397], [-3.064, -1.802, 13.393], [-5.77, -12.604, 13.403], [-2.776, -9.004, 12.362], [-13.808, -6.303, 12.361], [-12.351, -3.602, 12.364], [-10.893, -0.902, 12.367], [-13.6, -11.704, 12.364], [-12.144, -9.001, 12.361], [-10.686, -6.3, 12.364], [-9.228, -3.601, 12.365], [-7.773, -0.902, 12.362], [-10.478, -11.701, 12.36], [-9.02, -8.999, 12.359], [-7.563, -6.302, 12.361], [-6.106, -3.602, 12.36], [-4.649, -0.901, 12.357], [-7.354, -11.702, 12.36], [-5.896, -9.003, 12.36], [-4.44, -6.305, 12.358], [-2.984, -3.603, 12.359], [-1.525, -0.902, 12.362], [-4.232, -11.706, 12.364], [-15.196, -10.803, 11.089], [-13.739, -8.102, 11.088], [-12.282, -5.401, 11.089], [-10.825, -2.701, 11.09], [-13.532, -13.502, 11.09], [-12.075, -10.802, 11.088], [-10.618, -8.1, 11.088], [-9.16, -5.4, 11.089], [-7.704, -2.701, 11.088], [-6.247, -0.0, 11.087], [-8.952, -10.801, 11.086], [-7.495, -8.101, 11.087], [-6.038, -5.402, 11.087], [-4.581, -2.702, 11.086], [-3.123, -0.0, 11.087], [-5.829, -10.802, 11.087], [-4.372, -8.103, 11.087], [-2.915, -5.402, 11.087], [-1.457, -2.701, 11.088], [-0.0, -0.001, 11.09], [-4.302, -9.901, 9.815], [-2.845, -7.2, 9.815], [-1.388, -4.5, 9.815], [-12.42, -1.8, 9.815], [-15.126, -12.601, 9.815], [-13.669, -9.901, 9.815], [-12.212, -7.2, 9.815], [-10.755, -4.5, 9.815], [-9.298, -1.8, 9.815], [-12.004, -12.601, 9.815], [-10.547, -9.901, 9.815], [-9.09, -7.2, 9.815], [-7.632, -4.5, 9.815], [-6.175, -1.8, 9.815], [-8.881, -12.601, 9.815], [-7.424, -9.901, 9.815], [-5.967, -7.2, 9.815], [-4.51, -4.5, 9.815], [-3.053, -1.8, 9.815], [-5.759, -12.601, 9.815], [-2.775, -9.0, 8.775], [-13.808, -6.3, 8.775], [-12.351, -3.6, 8.775], [-10.894, -0.9, 8.775], [-13.6, -11.701, 8.775], [-12.142, -9.0, 8.775], [-10.685, -6.3, 8.775], [-9.228, -3.6, 8.775], [-7.771, -0.9, 8.775], [-10.477, -11.701, 8.775], [-9.02, -9.0, 8.775], [-7.563, -6.3, 8.775], [-6.106, -3.6, 8.775], [-4.649, -0.9, 8.775], [-7.355, -11.701, 8.775], [-5.898, -9.0, 8.775], [-4.441, -6.3, 8.775], [-2.984, -3.6, 8.775], [-1.526, -0.9, 8.775], [-4.232, -11.701, 8.775], [-15.196, -10.801, 7.061], [-13.738, -8.1, 7.061], [-12.281, -5.4, 7.061], [-10.824, -2.7, 7.061], [-13.53, -13.501, 7.061], [-12.073, -10.801, 7.061], [-10.616, -8.1, 7.061], [-9.159, -5.4, 7.061], [-7.702, -2.7, 7.061], [-6.245, 0.0, 7.061], [-8.951, -10.801, 7.061], [-7.494, -8.1, 7.061], [-6.037, -5.4, 7.061], [-4.58, -2.7, 7.061], [-3.122, 0.0, 7.061], [-5.828, -10.801, 7.061], [-4.371, -8.1, 7.061], [-2.914, -5.4, 7.061], [-1.457, -2.7, 7.061], [0.0, 0.0, 7.061]]}}], "run_times": ["starting structure from the learned potential PET-MAD, 2 runs (151 to 176 atoms): 36 to 58 s each on 16 vCPUs (AMD EPYC).", "r²SCAN+rVV10 relaxation in our DFT code, 2 runs (151 to 176 atoms): 452 to 630 s each on 60 vCPUs (AMD EPYC).", "r²SCAN+rVV10 single point in our DFT code, 2 runs (151 to 176 atoms): 262 to 338 s each on 60 vCPUs (AMD EPYC).", "r²SCAN+rVV10 single points on the whole and its two parts in our DFT code, 2 runs (151 to 176 atoms): 147 to 202 s each on 60 vCPUs (AMD EPYC)."]}